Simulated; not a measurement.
{"formula": "Y6Rh2Al", "space_group": "Immm", "property": "optical response and colour of a metal", "method": {"name": "r²SCAN", "program": "dft", "known_error": "In our tests on 21 metals, its reflectance near 633 nm missed the measured one by 4 percentage points in the median, but by 19 to 28 in copper, TiN and AuAl₂, and in an earlier test by 38 in VN."}, "notes": ["The spectrum is that of independent particles, without local fields or spin–orbit coupling. The free electrons' damping isn't calculated, but taken as 0.1 eV. The transitions between bands are smeared by 0.1 eV, and their lifetimes, which would smooth peaks and dips, are left out.", "A reflectance is a flat surface's at normal incidence, and the colour is that of its mirror reflection in daylight. They and ε are means over polarisations. The film is free-standing and has that mean ε, and the sunlight is AM1.5G. The sphere is far smaller than the wavelength, and a value for a range is a mean over photon energy. The dip is the lowest clear local minimum from 390 to 750 nm, and its place is only rough.", "The lowest plasmon is taken as the first energy at which ε₁ rises through zero with an ε₂ under 2, or under 5 if that zero is sharp. The strongest peak of energy loss can lie far higher. Over 8 eV ε₁ often grazes zero, so the plasmon can be many eV wide, and another zero could have counted. Its energy hasn't been tested against measurement."], "structure": {"cell": {"a": 9.38, "b": 9.607, "c": 10.268}, "sites": [["Y", "8l", 0, 0.304, 0.2379], ["Y", "8m", 0.1913, 0, 0.1713], ["Y", "8n", 0.2844, 0.3206, 0], ["Rh", "4g", 0, 0.1723, 0], ["Rh", "4i", 0, 0, 0.3699], ["Al", "2b", 0, 0.5, 0.5], ["Al", "2d", 0.5, 0, 0.5]], "relaxed_in": "r²SCAN", "starting_structure": "a calculated one from the Alexandria database"}, "values": {"unscreened_plasma_energy_of_free_electrons_eV": 1.69, "least_unscreened_plasma_energy_over_polarisations_eV": 1.49, "polarisation_of_plasmon_and_onset": "along a", "lowest_plasmon_eV": 11.97, "interband_onset_eV": null, "reflectance_percent": {"450 nm": 51, "550 nm": 56, "633 nm": 52, "650 nm": 53}, "permittivity_at_633_nm": {"ε1": -0.72, "ε2": 19}, "dip_in_reflectance": {"wavelength_nm": 620, "reflectance_percent": 52}, "interband_ε2": {"0.5 eV": 54, "0.75 eV": 44, "1 eV": 38, "1.25 eV": 31, "1.5 eV": 27, "2 eV": 19, "3 eV": 11, "5 eV": 5.8}, "plasmonic_quality_−ε1/ε2_at_633_nm": 0.04, "colour_CIELAB": {"L*": 79, "a*": -4, "b*": 3, "C*": 5}, "sunlight_absorbed_by_an_opaque_piece_percent": 43, "daylight_through_a_10_nm_film_percent": 24, "width_of_hyperbolic_range_eV": 0.0, "absorption_of_a_small_sphere_in_water_um2_per_um3": {"400 to 700 nm": 18, "700 to 1350 nm": 5.2}, "mean_interband_ε2_from_800_to_2500_nm": 37}, "ground_state": {"method": "r²SCAN", "program": "dft", "energy_above_hull_meV_per_atom": 5, "magnetic_order": "none"}, "notes_on_the_results": {"notes": ["The free electrons' plasma energy is 1.69 eV (2.0 along a, 1.5 along b and 1.5 along c). The plasmon is given for light polarised along a, where the crystal conducts best. That polarisation's ε₁ first rises through zero at 0.61 eV, but with an ε₂ of 40 that is too damped to count as a plasmon. The lowest zero that is sharp, or has little loss, is the plasmon at 11.97 eV.", "For light polarised along a, the ε₂ of the transitions between bands is already over 1 at 0.3 eV, the lowest energy that is looked at, so no onset is given. A clear window, in which it stays under 1 just above the plasmon, is looked for only where the plasmon lies under 5 eV.", "At 633 nm, by axis, ε is 1.2 + 17i along a, 1.3 + 15i along b and −4.7 + 25i along c. Depending on the polarisation, it reflects 49% along a, 47% along b and 61% along c, a contrast of 13 points by the unrounded values.", "The absorption of a small sphere of it in water has no strong, clear peak between 0.5 and 5 eV, but rises to 89 μm² per μm³ by 5 eV. The sphere's plasmon needs ε₁ near −3.5 and a small ε₂.", "From 1.09 eV to 1.63 eV, ε₁ is negative for one polarisation and positive for another, and that is the widest of several such stretches. But to count as hyperbolic it has to be larger in size than ε₂ in both, and no such range is 0.05 eV wide. Within that stretch it comes nearest at 1.32 eV, where ε is 5.9 + 23i along a, −6.2 + 26i along b and −0.16 + 34i along c."]}, "run_times": {"this_property": ["r²SCAN single point with independent-particle optics (18 atoms, 5×5×5 k-mesh, 311 bands, k·p interpolation between the k-points): 64 s on 16 vCPUs (AMD EPYC)."]}}